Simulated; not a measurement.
{"step": "SiH2I2* → SiHI2* + H*", "face": "δ-Ni₂Si(100)", "about": "Part of a network of reactions for the thermal atomic layer deposition of Ni2Si on itself. The slab was cut from the crystal at rev-vdW-DF2's lattice (a = 5.016, b = 3.715, c = 7.040 Å), and is 6.9 Å thick, with its lowest 44% of atoms held and Ni outermost. In rev-vdW-DF2 it had the lowest surface energy, by only 1 to 3%, of 57 endings of 9 low-index faces that aren't polar, each in its smallest cell, at chemical potentials midway between those of the film's equilibria with its two neighbouring solids. In rev-vdW-DF2's tests of this slab with Cl, CO and an adatom, a finer k-mesh than the energies' moved an energy of adsorption by up to 0.007 eV (0.5%), a wider cell (where the site was the same) by 0.009 eV (0.7%), and more held layers by 0.07 eV (5.0%), where the percentages are of those energies' mean size. The film is taken to be this form of the crystal, though it may grow in another, or be amorphous.", "method": "Plane-wave PAW DFT in our DFT code. rev-vdW-DF2 made the structures and vibrations, from starts that learned potentials proposed, and r²SCAN+rVV10, optB88-vdW and RPBE are single points on those structures. optB88-vdW is close kin to rev-vdW-DF2, so their agreement shows little, and RPBE has no dispersion, so it binds large fragments too weakly. A star marks what is adsorbed. Each fragment is alone in its cell on a clean face, where a film that grows is crowded and rough. Energies are electronic, with no zero-point energy unless they say so. The slab is Ni48Si24, with its lowest 32 atoms held, in a cell of 1.05 nm² by 25 Å, with a dipole correction. Its k-mesh is 2×2 shifted for structures and 3×3 for energies, which are extrapolated from a Gaussian smearing of 0.2 eV. Each energy had a search for lower electronic states. rev-vdW-DF2's also tested for a magnet, and the other methods have spin only where it found one. Wavenumbers are with the slab held still, so by the reduced mass the stretch of a bond to one of its atoms is too low, by up to about half where that atom is much the lighter. Reactants and products are each at their lowest found, and apart, from runs that aren't among those timed here. For a metal complex that any cycle doses, a whole silane, H2, O2, O3 and N2O, that is only among the forms in which it lands from the gas. Free molecules and solids were relaxed in rev-vdW-DF2 too, in cells and meshes of their own, and each method has one cutoff for them and the slab. Atoms count as bonded within 1.22 times the sum of their covalent radii plus 0.1 Å, and hollows of different stacking aren't told apart.", "search": "The learned potential PET-MAD began 18 scans and 40 guesses with the bonds half made, and refined the lowest, which it also tried at 24 other places. Another learned potential climbed from 32 copies of the lowest tops. DFT tried 3 of the lowest paths, and a lower one may exist. Moves between sites and conformers are taken to be faster than the step. One calculator jumped between all these structures, which is the likely cause of any warning on its trajectory's energy.", "known_errors": ["Against 15 barriers of small molecules on Ru, Rh, Ir and NiAl, derived from measurements (three are those of functionals that match molecular beams, one of them RPBE), the mean absolute error was 0.41 eV (46% of the mean size) in rev-vdW-DF2, 0.50 (55%) in r²SCAN+rVV10, 0.35 (39%) in optB88-vdW and 0.16 (18%) in RPBE. On average rev-vdW-DF2 put the 7 from the gas 0.56 eV (77%) too low, the 5 splittings on the surface 0.29 eV (31%) too low and the 3 recombinations 0.28 eV (22%) too high. In rev-vdW-DF2, 29 differences between them of over 0.2 eV (0.87 on average) were 58% off, and 86% had the right sign. So rev-vdW-DF2 missed our pass mark (0.2 eV and 25%, with differences under 50% off and 85% right in sign). RPBE met it. Trends between faces are barely tested. No measured case had a halogen, a precursor or a large ligand, or was on Mo or a silicide.", "A random 162 steps were searched again on PET-MAD alone, about three times as hard and from another seed. In rev-vdW-DF2 its top was over 0.1 eV lower (about 14% of a typical barrier) in 24, and that much higher in 11. Only 10 of the lower ones were converged saddles that lead to the products, and those were at most 0.5 eV lower.", "As a test of the program alone, VASP made r²SCAN+rVV10 single points on the same structures for 1099 steps of smaller fragments without spin. Its barriers differed from our DFT code's by a mean 0.004 eV (0.6% of their mean size), and by at most 0.03."], "outcome": "The top is a saddle that was converged on DFT's forces, with a negative curvature along its mode. DFT relaxations from its two sides gave the structures before and after it. Those could stop at 0.05 eV/Å, so either may be a shelf and no true minimum.", "top_above_the_reactants_eV": {"rev-vdW-DF2": 0.17, "r²SCAN+rVV10": 0.1, "optB88-vdW": 0.24, "RPBE": -0.07, "range": "0.31 eV, 214% of their mean size (0.14 eV without RPBE)"}, "top_above_the_free_molecule_eV": {"rev-vdW-DF2": -2.46, "r²SCAN+rVV10": -2.76, "optB88-vdW": -2.28, "RPBE": -1.42, "range": "1.34 eV, 60% of their mean size (0.48 eV without RPBE)", "signs": "agree"}, "rates": {"about": "By transition-state theory, at kT/h over the highest in free energy of the top and the two sides, with no tunnelling, diffusion or count of equivalent paths. Where two fragments meet, a constant is per site, and is to be multiplied by both coverages. The adsorbate's atoms vibrate harmonically on a rigid slab, with imaginary modes and those under 50 cm⁻¹ raised to that, which understates the entropy of what is loosely bound.", "°C": [200, 300, 400], "forward": {"rev-vdW-DF2_zero_point_change_to_the_top_eV": -0.06, "rev-vdW-DF2_prefactor_over_the_top_at_300_°C_per_s": "4.3e+12", "log10_rate_constant_per_s": {"rev-vdW-DF2": [11.4, 11.6, 11.8], "r²SCAN+rVV10": [12.2, 12.3, 12.4], "optB88-vdW": [10.7, 11.0, 11.3], "RPBE": [13.0, 13.1, 13.1], "range": [2.3, 2.1, 1.8], "range_without_RPBE": [1.5, 1.3, 1.1]}}, "backward": {"rev-vdW-DF2_zero_point_change_to_the_top_eV": -0.04, "rev-vdW-DF2_prefactor_over_the_top_at_300_°C_per_s": "1.9e+12", "log10_rate_constant_per_s": {"rev-vdW-DF2": [7.9, 8.7, 9.2], "r²SCAN+rVV10": [6.8, 7.8, 8.5], "optB88-vdW": [8.4, 9.1, 9.6], "RPBE": [8.4, 9.2, 9.8], "range": [1.6, 1.4, 1.3], "range_without_RPBE": [1.6, 1.3, 1.1]}}, "from_the_gas": {"about": "Of an ideal gas that is trapped at every collision, and then either leaves or takes this step, on 15 sites a nm².", "collisions_per_site_and_s_at_10_Pa": [4800.0, 4400.0, 4000.0], "log10_chance_per_collision": {"rev-vdW-DF2": [0.0, 0.0, 0.0], "r²SCAN+rVV10": [0.0, 0.0, 0.0], "optB88-vdW": [0.0, 0.0, 0.0], "RPBE": [0.0, 0.0, 0.0], "range": [0.0, 0.0, 0.0], "range_without_RPBE": [0.0, 0.0, 0.0]}}}, "in_rev-vdW-DF2": {"apart": {"SiH2I2*": "I to 1 Ni; Si to 2 Ni; H to 1 Ni; I to 2 Ni", "H*": "H to 2 Ni", "SiHI2*": "I to 1 Ni (×2); Si to 3 Ni"}, "along_the_path": {"before": {"eV_against_the_top_on_the_structures_mesh": 0.0, "parting_Si2–H3_Å": 1.81, "bonded": "Si to 2 Ni; H to 1 Ni (×2); I to 2 Ni"}, "top": {"eV_against_the_top_on_the_structures_mesh": 0.0, "parting_Si2–H3_Å": 1.87, "bonded": "Si to 2 Ni; H to 1 Ni (×2); I to 2 Ni"}, "after": {"eV_against_the_top_on_the_structures_mesh": -0.09, "parting_Si2–H3_Å": 2.51, "bonded": "Si to 2 Ni; H to 1 Ni and 1 Si; H to 1 Ni; I to 2 Ni"}}, "at_the_top": {"bonds_to_the_slab_Å": {"Si2–Ni(s)": [2.21, 2.23], "H3–Ni(s)": [1.54], "H4–Ni(s)": [1.58], "I5–Ni(s)": [2.6, 2.72]}, "own_bonds_Å": {"I1–Si2": 2.47, "Si2–H3": 1.87, "Si2–H4": 1.74, "Si2–I5": 2.69}, "bader_charge_e": 0.0, "bader_charges_e": {"I1": -0.46, "Si2": 1.33, "H3": -0.25, "H4": -0.38, "I5": -0.24}, "work_function_eV": {"clean": 4.95, "with_it": 4.76}, "d_band_centre_of_the_bonded_atoms_when_clean_eV": -1.48, "largest_move_of_a_slab_atom_Å": 0.44, "wavenumbers_cm-1": "13i 29 48 73 99 106 171 246 301 426 428 453 876 1610 1684", "structure_Å": "I1 0.00 0.00 3.79; Si2 0.44 -1.04 1.60; H3 1.51 0.38 1.02; H4 -0.85 -2.20 1.60; I5 2.43 -2.80 2.05; Ni(s) 0.83 0.03 -0.32; Ni(s) -0.94 -1.83 0.07; Ni(s) 3.46 -2.48 -0.44; Ni(s) 1.73 -4.29 0.04"}}, "notes": ["In RPBE the top lies below the reactants or the products, so the barrier is only the rise to the higher of those."], "doubts": ["Some of these results are doubtful; see the notes after them."], "notes_on_the_results": {"doubts": ["On PET-MAD the molecule broke as it landed in 56 of 112 tries, so it probably also has a faster way to split than this one."]}, "run_times": ["a search for a fragment's poses with the learned potential PET-MAD (77 atoms): 854 s on 16 vCPUs (Intel Xeon).", "a search for a step's saddles with the learned potential PET-MAD (77 atoms): 469 s on 16 vCPUs (AMD EPYC).", "rev-vdW-DF2 search for a saddle and its ends in our DFT code, with the learned potential PET-MAD choosing the steps (77 atoms): 548 s on 16 vCPUs (AMD EPYC).", "rev-vdW-DF2 relaxation of a slab in our DFT code (72 atoms): 23 s on 16 vCPUs (AMD EPYC).", "rev-vdW-DF2 single point on a slab in our DFT code, with a search for lower electronic states, 3 runs (72 to 77 atoms): 17 to 1,220 s each on 16 vCPUs (AMD EPYC, Intel Xeon).", "r²SCAN+rVV10 single point on a slab in our DFT code, with a search for lower electronic states, 2 runs (72 to 77 atoms): 100 to 419 s each on 16 vCPUs (AMD EPYC, Intel Xeon).", "optB88-vdW single point on a slab in our DFT code, with a search for lower electronic states, 2 runs (72 to 77 atoms): 37 to 140 s each on 16 vCPUs (AMD EPYC, Intel Xeon).", "RPBE single point on a slab in our DFT code, with a search for lower electronic states, 2 runs (72 to 77 atoms): 30 to 32 s each on 16 vCPUs (AMD EPYC).", "searches for saddles and their ends with a learned potential, and not DFT (77 atoms): 22 s on one shared H100.", "rev-vdW-DF2 force constants of an adsorbate by finite differences in our DFT code (77 atoms): 368 s on 16 vCPUs (AMD EPYC)."]}